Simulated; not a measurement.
{"formula": "La2CuScTe5", "space_group": "Cmc2_1", "property": "electric field gradients and quadrupole couplings", "method": {"name": "r²SCAN+rVV10", "program": "dft", "known_error": "In our tests on 74 crystals, 83 quadrupole couplings of various elements lay typically 10% from the measured ones, and within 25% four times in five, though small ones can be far off."}, "notes": ["The gradients are for atoms at rest. Vzz is the tensor's principal value of largest size. A coupling is the size of eQVzz/h, for the isotope's tabulated quadrupole moment Q (Stone, IAEA, INDC(NDS)-0833, 2021). A site's number counts its element's sites in the structure's order.", "Spin–orbit coupling is left out, which can move the gradients at and beside Te. In our tests it moved some heavy elements' by next to nothing, and Bi's in Bi₂Se₃ by over half.", "The remaining notes are on the crystal's structure and ground state.", "r²SCAN+rVV10 puts Cu's and Ag's filled d levels too high, so such a compound's gap is typically 0.6 to 1.1 eV too narrow, and can close."], "caution": "Some of these results are doubtful; see the notes after them.", "structure": {"cell": {"a": 4.311, "b": 18.846, "c": 12.849}, "sites": [["La", "4a", 0, 0.1113, 0], ["La", "4a", 0, 0.1251, 0.3807], ["Cu", "4a", 0, 0.4266, 0.2355], ["Sc", "4a", 0, 0.1895, 0.678], ["Te", "4a", 0, 0.0445, 0.6333], ["Te", "4a", 0, 0.288, 0.0255], ["Te", "4a", 0, 0.3064, 0.3366], ["Te", "4a", 0, 0.3497, 0.6874], ["Te", "4a", 0, 0.5, 0.4057]], "relaxed_in": "r²SCAN+rVV10", "starting_structure": "a calculated one from the Alexandria database"}, "values": {"sites": {"La1": {"Vzz_1e21_V_per_m2": 4.84, "asymmetry": 0.5, "isotope": "139La", "quadrupole_coupling_size_MHz": 24.1, "highest_NQR_line_MHz": 5.03}, "La2": {"Vzz_1e21_V_per_m2": -5.07, "asymmetry": 0.48, "isotope": "139La", "quadrupole_coupling_size_MHz": 25.2, "highest_NQR_line_MHz": 5.28}, "Cu": {"Vzz_1e21_V_per_m2": 2.71, "asymmetry": 0.05, "Vzz_axis": "at 68° to its shortest bond (to Te)", "isotope": "63Cu", "quadrupole_coupling_size_MHz": 14.4, "highest_NQR_line_MHz": 7.2}, "Sc": {"Vzz_1e21_V_per_m2": -1.52, "asymmetry": 0.32, "isotope": "45Sc", "quadrupole_coupling_size_MHz": 8.11, "highest_NQR_line_MHz": 1.72}, "Te1": {"Vzz_1e21_V_per_m2": -10.5, "asymmetry": 0.19}, "Te2": {"Vzz_1e21_V_per_m2": -7.44, "asymmetry": 0.59}, "Te3": {"Vzz_1e21_V_per_m2": 7.2, "asymmetry": 0.45}, "Te4": {"Vzz_1e21_V_per_m2": 5.41, "asymmetry": 0.6}, "Te5": {"Vzz_1e21_V_per_m2": -3.95, "asymmetry": 0.99}}}, "ground_state": {"method": "r²SCAN+rVV10", "program": "dft", "energy_above_hull_meV_per_atom": 2, "magnetic_order": "none"}, "notes_on_the_results": {"notes": ["Among the atoms of Cu, Vzz lies along 2 different directions.", "By Löwdin's projections, Cu's d orbitals hold 9.80 electrons, and dxy + dx²−y² − (dxz + dyz)/2 − dz² is +0.02, with z along the axis of Vzz. These counts move charge from anions to cations, so they compare only between sites with like neighbours, and to about 0.03 electron. A positive imbalance makes Vzz more positive, but uneven p orbitals, which aren't counted, often outweigh it.", "Where the asymmetry is near 1, Vzz's sign and axis say little.", "The remaining notes are on the crystal's structure and ground state.", "The ground state's band edges weren't searched for again with spin–orbit coupling, so its gap with that may be too wide."]}, "run_times": {"this_property": ["r²SCAN+rVV10 single point with electric field gradients (18 atoms, 80 k-points): 28 s on 16 vCPUs (AMD EPYC).", "r²SCAN+rVV10 single point (18 atoms, 80 k-points): 40 s on 16 vCPUs (AMD EPYC).", "Together these used 18 vCPU-minutes."]}}